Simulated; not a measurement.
{"step": "Ru(MeCp)2* → Ru(MeCp)* + (MeCp)*", "abbreviations": {"MeCp": "methylcyclopentadienyl, C6H7"}, "face": "Ru(0001)", "about": "Part of a network of reactions for the thermal atomic layer deposition of Ru on itself. The slab was cut from the crystal at rev-vdW-DF2's lattice (a = 2.711, c = 4.276 Å), and is 6.4 Å thick, with its lowest 50% of atoms held. In rev-vdW-DF2's tests of this slab with Cl, CO and an adatom, a finer k-mesh than the energies' moved an energy of adsorption by up to 0.01 eV (0.5%), a wider cell (where the site was the same) by 0.01 eV (0.6%), and more held layers by 0.07 eV (3.3%), where the percentages are of those energies' mean size.", "method": "Plane-wave PAW DFT in our DFT code. rev-vdW-DF2 made the structures and vibrations, from starts that learned potentials proposed, and r²SCAN+rVV10, optB88-vdW and RPBE are single points on those structures. optB88-vdW is close kin to rev-vdW-DF2, so their agreement shows little, and RPBE has no dispersion, so it binds large fragments too weakly. A star marks what is adsorbed. Each fragment is alone in its cell on a clean face, where a film that grows is crowded and rough. Energies are electronic, with no zero-point energy unless they say so. The slab is Ru100, with its lowest 50 atoms held, in a cell of 1.59 nm² by 27.5 Å, with a dipole correction. Its k-mesh is 2×2 shifted for structures and 3×3 shifted for energies, which are extrapolated from a Gaussian smearing of 0.2 eV. Each energy had a search for lower electronic states. rev-vdW-DF2's also tested for a magnet, and the other methods have spin only where it found one. Wavenumbers are with the slab held still, so by the reduced mass the stretch of a bond to one of its atoms is too low, by up to about half where that atom is much the lighter. Reactants and products are each at their lowest found, and apart, from runs that aren't among those timed here. For a metal complex that any cycle doses, a whole silane, H2, O2, O3 and N2O, that is only among the forms in which it lands from the gas. Free molecules and solids were relaxed in rev-vdW-DF2 too, in cells and meshes of their own, and each method has one cutoff for them and the slab. Atoms count as bonded within 1.22 times the sum of their covalent radii plus 0.1 Å, and hollows of different stacking aren't told apart.", "search": "The learned potential PET-MAD began 64 scans, and refined the lowest, which it also tried at 24 other places. Another learned potential climbed from 32 copies of the lowest tops. DFT tried 4 of the lowest paths, and a lower one may exist. Moves between sites and conformers are taken to be faster than the step. One calculator jumped between all these structures, which is the likely cause of any warning on its trajectory's energy.", "known_errors": ["Against 15 barriers of small molecules on Ru, Rh, Ir and NiAl, derived from measurements (three are those of functionals that match molecular beams, one of them RPBE), the mean absolute error was 0.41 eV (46% of the mean size) in rev-vdW-DF2, 0.50 (55%) in r²SCAN+rVV10, 0.35 (39%) in optB88-vdW and 0.16 (18%) in RPBE. On average rev-vdW-DF2 put the 7 from the gas 0.56 eV (77%) too low, the 5 splittings on the surface 0.29 eV (31%) too low and the 3 recombinations 0.28 eV (22%) too high. In rev-vdW-DF2, 29 differences between them of over 0.2 eV (0.87 on average) were 58% off, and 86% had the right sign. So rev-vdW-DF2 missed our pass mark (0.2 eV and 25%, with differences under 50% off and 85% right in sign). RPBE met it. Trends between faces are barely tested. No measured case had a halogen, a precursor or a large ligand, or was on Mo or a silicide.", "In all 26 whole reactions that were checked against tabulated enthalpies (of metal halides, carbonyls and RuO₄), all four methods put the way from the gaseous precursor to the film too far uphill, by a mean 1.6 to 1.9 eV a molecule (47% to 57% of the mean size). Their spread doesn't show this error, and how it's shared among the steps is unknown.", "A random 162 steps were searched again on PET-MAD alone, about three times as hard and from another seed. In rev-vdW-DF2 its top was over 0.1 eV lower (about 14% of a typical barrier) in 24, and that much higher in 11. Only 10 of the lower ones were converged saddles that lead to the products, and those were at most 0.5 eV lower.", "As a test of the program alone, VASP made r²SCAN+rVV10 single points on the same structures for 1099 steps of smaller fragments without spin. Its barriers differed from our DFT code's by a mean 0.004 eV (0.6% of their mean size), and by at most 0.03."], "outcome": "The top is a saddle that was converged on DFT's forces, with a negative curvature along its mode. DFT relaxations from its two sides gave the structures before and after it. Those could stop at 0.05 eV/Å, so either may be a shelf and no true minimum. The saddle's mode hardly changes the reacting Ru–C distance, so it's mainly another motion, such as a turn, a slide or an approach to the slab.", "top_above_the_reactants_eV": {"rev-vdW-DF2": 1.23, "r²SCAN+rVV10": 1.26, "optB88-vdW": 1.27, "RPBE": 1.43, "range": "0.20 eV, 15% of their mean size (0.04 eV without RPBE)"}, "top_above_the_free_molecule_eV": {"rev-vdW-DF2": -0.07, "r²SCAN+rVV10": -0.37, "optB88-vdW": 0.0, "RPBE": 1.92, "range": "2.29 eV, 388% of their mean size (0.37 eV without RPBE)", "signs": "differ, but only by RPBE's"}, "reaction_energy_eV": {"rev-vdW-DF2": -2.25, "r²SCAN+rVV10": -2.38, "optB88-vdW": -2.24, "RPBE": -1.63, "range": "0.75 eV, 35% of their mean size (0.14 eV without RPBE)", "signs": "agree"}, "rates": {"about": "By transition-state theory, at kT/h over the highest in free energy of the top and the two sides, with no tunnelling, diffusion or count of equivalent paths. Where two fragments meet, a constant is per site, and is to be multiplied by both coverages. The adsorbate's atoms vibrate harmonically on a rigid slab, with imaginary modes and those under 50 cm⁻¹ raised to that, which understates the entropy of what is loosely bound.", "°C": [200, 300, 400], "forward": {"rev-vdW-DF2_zero_point_change_to_the_top_eV": -0.1, "rev-vdW-DF2_prefactor_over_the_top_at_300_°C_per_s": "6.9e+12", "log10_rate_constant_per_s": {"rev-vdW-DF2": [0.7, 2.9, 4.4], "r²SCAN+rVV10": [0.3, 2.6, 4.1], "optB88-vdW": [0.3, 2.5, 4.1], "RPBE": [-1.4, 1.1, 2.9], "range": [2.1, 1.8, 1.5], "range_without_RPBE": [0.4, 0.4, 0.3]}}, "backward": {"rev-vdW-DF2_zero_point_change_to_the_top_eV": -0.08, "rev-vdW-DF2_prefactor_over_the_top_at_300_°C_per_s": "1.2e+12", "log10_rate_constant_per_s": {"rev-vdW-DF2": [-24.2, -17.8, -13.4], "r²SCAN+rVV10": [-25.9, -19.3, -14.6], "optB88-vdW": [-24.5, -18.1, -13.6], "RPBE": [-19.6, -14.1, -10.2], "range": [6.3, 5.2, 4.4], "range_without_RPBE": [1.7, 1.5, 1.2]}}, "from_the_gas": {"about": "Of an ideal gas that is trapped at every collision, and then either leaves or takes this step, on 15 sites a nm².", "collisions_per_site_and_s_at_10_Pa": [5000.0, 4600.0, 4200.0], "log10_chance_per_collision": {"rev-vdW-DF2": [-2.8, -3.0, -3.2], "r²SCAN+rVV10": [-0.1, -0.5, -0.9], "optB88-vdW": [-3.6, -3.7, -3.7], "RPBE": [-24.0, -20.5, -18.0], "range": [23.9, 20.0, 17.1], "range_without_RPBE": [3.5, 3.2, 2.8]}}}, "in_rev-vdW-DF2": {"apart": {"Ru(MeCp)2*": "C to 1 Ru (×2); C to 2 Ru; H to 1 Ru", "Ru(MeCp)*": "Ru to 3 Ru", "(MeCp)*": "C to 1 Ru (×5)"}, "along_the_path": {"before": {"eV_against_the_top_on_the_structures_mesh": -1.22, "parting_Ru1–C11_Å": 2.22, "bonded": "C to 1 Ru (×2); C to 2 Ru; H to 1 Ru"}, "top": {"eV_against_the_top_on_the_structures_mesh": 0.0, "parting_Ru1–C11_Å": 2.23, "bonded": "C to 1 Ru (×4); C to 2 Ru"}, "after": {"eV_against_the_top_on_the_structures_mesh": -3.31, "parting_Ru1–C11_Å": 4.07, "bonded": "Ru to 3 Ru; C to 1 Ru (×5)"}}, "at_the_top": {"bonds_to_the_slab_Å": {"C6–Ru(s)": [2.15], "C7–Ru(s)": [2.51, 2.54], "C9–Ru(s)": [2.14], "C11–Ru(s)": [2.15], "C13–Ru(s)": [2.38]}, "own_bonds_Å": {"C2–C6": 1.51, "C6–C7": 1.46, "Ru1–C9": 2.27, "C7–C9": 1.47, "Ru1–C11": 2.23, "C9–C11": 1.5, "C6–C13": 1.47, "C11–C13": 1.46, "Ru1–C19": 2.13, "C15–C19": 1.49, "Ru1–C20": 2.14, "C19–C20": 1.45, "Ru1–C22": 2.14, "C20–C22": 1.43, "Ru1–C24": 2.13, "C22–C24": 1.45, "Ru1–C26": 2.14, "C19–C26": 1.45, "C24–C26": 1.43}, "bader_charge_e": -0.12, "bader_charges_e": {"Ru1": 0.55, "C2": 0.03, "C6": -0.08, "C7": -0.14, "C9": -0.27, "C11": -0.28, "C13": -0.14, "C15": 0.03, "C19": -0.06, "C20": -0.09, "C22": -0.09, "C24": -0.09, "C26": -0.09}, "work_function_eV": {"clean": 5.29, "with_it": 3.82}, "d_band_centre_of_the_bonded_atoms_when_clean_eV": -1.46, "largest_move_of_a_slab_atom_Å": 0.09, "wavenumbers_cm-1": "30i 26 39 47 51 60 87 117 144 177 190 196 229 252 263 305 336 398 422 437 452 491 550 558 577 602 615 634 638 726 787 798 802 815 817 849 868 869 894 908 920 958 968 1000 1003 1009 1015 1016 1036 1123 1170 1211 1228 1233 1236 1270 1318 1347 1349 1350 1362 1383 1408 1417 1422 1426 1444 2627 2658 2876 2920 2941 2977 2977 3004 3023 3055 3124 3128 3136 3145", "structure_Å": "Ru1 0.00 0.00 3.99; C2 0.39 4.50 3.00; H3 -0.47 5.17 2.83; H4 1.31 5.06 2.76; H5 0.42 4.24 4.08; C6 0.28 3.25 2.17; C7 -0.97 2.50 2.08; H8 -1.92 2.91 2.43; C9 -0.68 1.06 2.10; H10 -1.39 0.29 2.52; C11 0.81 0.92 2.12; H12 1.35 -0.01 2.49; C13 1.37 2.26 2.13; H14 2.36 2.49 2.54; C15 -0.35 -3.22 3.85; H16 -0.45 -4.11 4.49; H17 0.52 -3.36 3.20; H18 -1.25 -3.17 3.21; C19 -0.21 -2.00 4.69; C20 -1.29 -1.19 5.22; H21 -2.35 -1.34 5.01; C22 -0.73 -0.13 5.99; H23 -1.28 0.67 6.49; C24 0.71 -0.28 5.98; H25 1.43 0.37 6.46; C26 1.02 -1.44 5.20; H27 2.02 -1.81 4.97; Ru(s) 0.13 3.45 0.03; Ru(s) -1.24 1.03 0.03; Ru(s) 1.50 1.05 0.09"}}, "notes": ["Ru(MeCp)2* is taken as it lands from the gas, with no full bond from its Ru to the slab. A form with one may be much lower, and may be the one in which it lands on another face.", "Whatever has over nine atoms other than H is in a wider cell than the rest. Each energy is taken against its own cell's clean slab.", "In RPBE the reactant lies above the free molecule at this structure, so that method's rates here mean little."], "run_times": ["a search for a fragment's poses with the learned potential PET-MAD (127 atoms): 1,724 s on 16 vCPUs (Intel Xeon).", "a search for a step's saddles with the learned potential PET-MAD (127 atoms): 5,362 s on 16 vCPUs (Intel Xeon).", "rev-vdW-DF2 search for a saddle and its ends in our DFT code, with the learned potential PET-MAD choosing the steps, 2 runs (127 atoms): 2,041 to 5,296 s each on 16 vCPUs (AMD EPYC, Intel Xeon).", "rev-vdW-DF2 relaxation of a slab in our DFT code (100 atoms): 82 s on 16 vCPUs (AMD EPYC).", "rev-vdW-DF2 single point on a slab in our DFT code, with a search for lower electronic states, 2 runs (100 atoms): 43 to 1,062 s each on 16 vCPUs (AMD EPYC).", "r²SCAN+rVV10 single point on a slab in our DFT code, with a search for lower electronic states, 2 runs (100 to 127 atoms): 330 to 566 s each on 16 vCPUs (AMD EPYC, Intel Xeon).", "optB88-vdW single point on a slab in our DFT code, with a search for lower electronic states, 2 runs (100 to 127 atoms): 94 to 187 s each on 16 vCPUs (AMD EPYC).", "RPBE single point on a slab in our DFT code, with a search for lower electronic states, 2 runs (100 to 127 atoms): 73 to 100 s each on 16 vCPUs (AMD EPYC).", "searches for saddles and their ends with a learned potential, and not DFT (127 atoms): 13 s on one shared H100.", "a run of our DFT code that needed more memory (127 atoms): 845 s on 16 vCPUs (AMD EPYC).", "rev-vdW-DF2 single point on a slab in our DFT code, with a search for lower electronic states (127 atoms): 559 s on 32 vCPUs (Intel Xeon).", "rev-vdW-DF2 force constants of an adsorbate by finite differences in our DFT code, 5 runs (127 atoms): 1,382 to 1,706 s each on 16 vCPUs (AMD EPYC, Intel Xeon)."]}